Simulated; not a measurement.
{"formula": "Ba2Sr6Pd", "space_group": "Fm-3m", "property": "phonon-limited electrical resistivity", "method": {"name": "An attempt at harmonic phonons and their coupling to the electrons by linear response in r²SCAN, without spin–orbit coupling, and then at the Boltzmann equation, whose result our own script scales to the converged plasma energy", "program": "dft", "known_error": "In our tests it gave 0.35 to 1.6 times the measured resistivities of 37 compounds, and typically 0.85 times."}, "notes": ["The DFT code relaxed the crystal again in r²SCAN, where its volume is the same. Linear response gave its harmonic phonons and their coupling to the electrons, on a mesh that stands for a supercell 12 Å wide. The electrons' smearing of 0.4 eV, with which the phonons were calculated, can hide a weak charge-density wave. For the sums over the Fermi surface, the phonons and their coupling were interpolated onto a much denser mesh.", "Spin fluctuations are left out, and if they are strong here they would add to the resistivity."], "caution": "Some of these results are doubtful; see the notes after them.", "values": {"resistivity_300K_microohm_cm": null}, "structure": {"cell": {"a": 12.393}, "sites": [["Ba", "8c", 0.25, 0.25, 0.25], ["Sr", "24e", 0.2448, 0, 0], ["Pd", "4a", 0, 0, 0]], "relaxed_in": "r²SCAN", "starting_structure": "a calculated one from the Alexandria database"}, "ground_state": {"method": "r²SCAN", "program": "dft", "energy_above_hull_meV_per_atom": 4, "magnetic_order": "ferromagnetic", "kind_of_order_is_decided_in_this_method": false}, "notes_on_the_results": {"notes": ["No value is given. The ground state has moments, which a run in PBEsol didn't keep, and this calculation is of the crystal without them.", "It is a semimetal or a poor metal, with a plasma energy of 1.5 eV in r²SCAN, whose few carriers depend too much on the functional and the mesh. The run's numbers follow all the same. They may be far off.", "By the Boltzmann equation, phonons give a perfect crystal 57.2 μΩ cm at 300 K.", "Carriers, in r²SCAN: a plasma energy of 1.47 eV, 0.56 states per eV per atom at the Fermi level, and a root mean square speed of 0.28 × 10⁶ m/s. The density of states is averaged over much less than 0.1 eV, and a mean over that range differs from it.", "Scattering: λ = 0.10, and λ_tr = 0.09 with each collision counted by how much it turns the current. Half of λ_tr comes from phonons under 5.7 meV. The lifetime, by Drude's formula, is 39.8 fs.", "In μΩ cm, the resistivity is 1207 λ_tr over the square of the plasma energy in eV, times 0.99 for how fully 300 K excites the phonons, and times 1.12 for the rest: the current favours the states that scatter least, and the bands change within kT of the Fermi level. With only the temperature and the phonons' excitation changed, as in Ziman's formula, it rises by 0.338% per K at 300 K, and falls to 13.4 μΩ cm at 77 K, where that formula errs high. Half of the resistivity at 77 K comes from phonons under 5.5 meV.", "The mean free path, weighted by the current, is 13.9 nm. A square wire 8 nm wide along an edge of the cubic cell would have 141 μΩ cm, if its walls scatter every electron diffusely. Wires in other directions may differ: in our two tests on cubic metals, they gave up to 7% more in NiAl, and about twice as much in ReO₃.", "By Drude's formula, the resistivity is scaled from the plasma energy on the Fermi surface's mesh to the converged one. The mean free path isn't scaled, and its change with the mesh isn't given. With an eighth of the points on the mesh for the Fermi surface, the resistivity comes out 7% lower, and the wire's differs by 2%. That is usually mostly the coarser mesh's own error, and no error bar. The density of states on the mesh for the Fermi surface is 3% below the converged one, so λ is probably about as much too low. The figure that is given for the states at the Fermi level is the converged one, and not the mesh's. The phonons' own mesh wasn't refined. At q = (0.5, 0.5, 0.5) in the reciprocal axes of the cell that is given, where a distortion would double the primitive cell, the phonons are merely interpolated, so an instability there could be missed.", "The remaining notes are on the crystal's structure and ground state.", "The magnetic order is undecided, since no order with opposed spins was tried. DFT often gives a metal weak moments that the real one lacks, so this one's may not be real."]}, "run_times": {"this_property": ["r²SCAN single point (9 atoms, 3×3×3 k-mesh): 13 s on 4 vCPUs (Intel Xeon).", "r²SCAN relaxation (9 atoms, 5×5×5 k-mesh, 3 steps): 29 s on 4 vCPUs (Intel Xeon).", "r²SCAN relaxation (9 atoms, 6×6×6 k-mesh, 2 steps): 7 s on 16 vCPUs (Intel Xeon).", "r²SCAN DFPT electron–phonon coupling with its ground state, Boltzmann resistivity and Eliashberg equations (9 atoms, 108 k-points, 4-point q-mesh, 2,048-point fine k- and q-mesh): 24 min on 32 vCPUs (AMD EPYC).", "Together these used 13 vCPU-hours."]}}